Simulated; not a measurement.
{"formula": "Rb6PbF12", "space_group": "R-3", "property": "electric field gradients and quadrupole couplings", "method": {"name": "r²SCAN", "program": "dft", "known_error": "In our tests on 74 crystals, none a known magnet or with a U, 83 quadrupole couplings lay typically 10% from the measured ones, but small ones can be far off, and in four salts with nearly degenerate d orbitals Fe's Mössbauer splittings were mostly 1.6 to 3 times too large."}, "notes": ["The gradients are for atoms at rest. Vzz is the tensor's principal value of largest size. A coupling is the size of eQVzz/h, for the isotope's tabulated quadrupole moment Q (Stone, IAEA, INDC(NDS)-0833, 2021). A site's number counts its element's sites in the structure's order.", "Spin–orbit coupling is left out, which can move the gradients at and beside Pb. In our tests it moved some heavy elements' by next to nothing, and Bi's in Bi₂Se₃ by over half.", "We haven't compared a gradient at Pb with measurement, so the known error doesn't cover it.", "The gradients are those of the magnetic state, whose order, uneven filling of the orbitals or slight distortion can give a site a gradient or an asymmetry that the structure's symmetry forbids. Where it makes a site's atoms differ, the largest is given. An NQR line leaves out the hyperfine field of that order, which would split it.", "The remaining notes are on the crystal's structure and ground state.", "r²SCAN can give a metal moments that are too large, or that the real one lacks, and can choose the wrong order."], "caution": "Some of these results are doubtful; see the notes after them.", "values": {"sites": {"Rb": {"Vzz_1e21_V_per_m2": -4.02, "asymmetry": 0.73, "Vzz_axis": "at 36° to its shortest bond (to F)", "isotope": "87Rb", "quadrupole_coupling_size_MHz": 13.0, "highest_NQR_line_MHz": 7.03}, "Pb": {"Vzz_1e21_V_per_m2": 8.09, "asymmetry": 0.0}, "F1": {"Vzz_1e21_V_per_m2": 13.2, "asymmetry": 0.03}, "F2": {"Vzz_1e21_V_per_m2": 16.6, "asymmetry": 0.03}}}, "structure": {"cell": {"a": 11.662, "c": 10.882}, "sites": [["Rb", "18f", 0.0749, 0.2645, 0.6488], ["Pb", "3a", 0, 0, 0], ["F", "18f", 0.0441, 0.1666, 0.8956], ["F", "18f", 0.0737, 0.2551, 0.3917]], "relaxed_in": "r²SCAN", "starting_structure": "a calculated one from the Alexandria database"}, "ground_state": {"method": "r²SCAN", "program": "dft", "energy_above_hull_meV_per_atom": 66, "magnetic_order": "ferromagnetic", "kind_of_order_is_decided_in_this_method": false}, "notes_on_the_results": {"notes": ["At Pb, F1 and F2, a coarser mesh of k-points may change the gradient by up to a quarter, or by 0.04 × 10²¹ V/m² where it is small.", "The remaining notes are on the crystal's structure and ground state.", "The magnetic order is undecided, since the lowest states are too close to rank with confidence.", "The ground state's Fermi level lies less than 0.1 eV above a gap of about 1.1 eV, with 1 electron between them for every 19 atoms, and less than 0.1 eV below a gap of about 2.5 eV, with 2 holes between them for every 19 atoms. The crystal's carriers and moments are those of holes in its anions' p bands. A functional without exact exchange spreads such holes too far, and so can a hybrid on the same symmetric structure. A real crystal would probably trap them, on single anions or in bonds between two, and not be a magnetic metal."]}, "run_times": {"this_property": ["r²SCAN single point with electric field gradients, 2 runs (19 atoms, spin-polarised): 80 s (250 k-points) and 2.5 min (540 k-points) on 16 vCPUs (Intel Xeon)."]}}